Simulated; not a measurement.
{"formula": "Co2Pt3Cu", "space_group": "P4/mmm", "property": "phonon-limited electrical resistivity", "method": {"name": "Harmonic phonons and their coupling to each spin's electrons by linear response in PBEsol, without spin–orbit coupling, and then the Boltzmann equation with the spins held in the ground state's order, whose result our own script scales to the converged plasma energies", "program": "dft", "known_error": "It leaves out magnons and disorder of the spins, and in our tests it gave 0.24 to 0.79 times the measured resistivities of seven magnets that are ordered at 300 K, and Fe's current a polarisation of 21%, against 77% measured in a film (arXiv:2412.20531)."}, "notes": ["Its metals are perfectly ordered here, and a real alloy of them may not be. The resistivity is the ordered model's. Scattering by disorder is left out, and can far outweigh the phonons', so the disordered alloy's may be many times higher.", "The mesh of phonons stands for a supercell 11 Å wide.", "The resistivity that is given without an axis is the inverse of the conductivity's mean over directions, any mean free path is a mean too, and each plasma energy a root mean square.", "The current is shared between the spins by Ziman's formula, as if only phonons scattered, and no collision flipped a spin.", "Magnons and disorder of the spins are left out. They add to the resistivity and mix the two spins' currents, the more so the nearer the ordering temperature is, which isn't calculated here. Spin–orbit coupling, which mixes the spins, is left out too, and may matter with Pt.", "A magnet's phonons are interpolated plainly, with no correction from the mesh for the Fermi surface, which can put λ a fifth or more off.", "These numbers are for spins that are held in order, which can itself make directions differ. If the real crystal orders only below 300 K, or not at all, then at 300 K its current isn't polarised, and any disordered moments may scatter more than the phonons do.", "It's in PBEsol since we don't run r²SCAN's linear response on magnets.", "The remaining notes are on the crystal's structure and ground state.", "r²SCAN puts the magnetic metals Cr, Fe and Co too low in energy beside many of their compounds, so one that has been made can seem unstable, most of all where that element is among its competing phases.", "r²SCAN can give a metal moments that are too large, or that the real one lacks, and can choose the wrong order."], "caution": "Some of these results are doubtful; see the notes after them.", "values": {"resistivity_300K_microohm_cm": 4.9, "resistivity_by_axis_300K_microohm_cm": {"a": 4.5, "c": 5.9}, "current_weighted_mean_free_path_300K_nm": 30, "currents_spin_polarisation_towards_the_majority_percent": 80, "largest_size_of_that_polarisation_along_any_direction_percent": 82, "carriers_by_spin": {"majority": {"plasma_energy_eV": 5.2, "states_at_fermi_level_per_eV_per_atom": 0.21, "electron_phonon_coupling_lambda": 0.15, "transport_electron_phonon_coupling": 0.14}, "minority": {"plasma_energy_eV": 3.4, "states_at_fermi_level_per_eV_per_atom": 0.61, "electron_phonon_coupling_lambda": 0.41, "transport_electron_phonon_coupling": 0.5}}}, "structure": {"cell": {"a": 2.704, "c": 10.981}, "sites": [["Co", "2g", 0, 0, 0.1688], ["Pt", "1c", 0.5, 0.5, 0], ["Pt", "2h", 0.5, 0.5, 0.3316], ["Cu", "1b", 0, 0, 0.5]], "relaxed_in": "r²SCAN", "starting_structure": "a calculated one from the Alexandria database"}, "ground_state": {"method": "r²SCAN", "program": "dft", "energy_above_hull_meV_per_atom": 1, "magnetic_order": "ferromagnetic"}, "notes_on_the_results": {"notes": ["The values aren't for the structure given, but for the one to which it relaxes again in PBEsol, where its volume is 2.3% smaller. The moments within its atoms' spheres are 9% below the ground state's, and its net moment is 4.85 μB per formula unit, against the ground state's 5.15.", "Any mean free path isn't scaled to the converged plasma energies, and its convergence wasn't checked. With an eighth of the points on the mesh for the Fermi surface, the resistivity differs by up to 2%. For any spin that carries much of the current, the full mesh's density of states is within 3% of the converged one. The phonons' own mesh wasn't refined. At q = (0, 0, 0.5), q = (0.5, 0, 0), q = (0.5, 0, 0.5) and q = (0.5, 0.5, 0) in the reciprocal axes of the cell that is given, where a distortion would double the primitive cell, the phonons are merely interpolated, so an instability there could be missed."]}, "run_times": {"this_property": ["PBEsol single point, 2 runs (6 atoms, spin-polarised): 5 s (144 k-points) and 9 s (1,176 k-points) on 4 vCPUs.", "PBEsol relaxation (6 atoms, 484 k-points, spin-polarised, 6 steps): 13 s on 4 vCPUs (Intel Xeon).", "PBEsol DFPT electron–phonon coupling with its ground state and Boltzmann resistivity (6 atoms, 486 k-points, 18-point q-mesh, 9,216-point fine k- and q-mesh, spin-polarised): 25 min on 60 vCPUs (AMD EPYC).", "Together these used 25 vCPU-hours."]}}